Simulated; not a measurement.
{"formula": "Y5Rh4In", "space_group": "P4/mmm", "property": "optical response and colour of a metal", "method": {"name": "r²SCAN", "program": "dft", "known_error": "In our tests on 21 metals, its reflectance near 633 nm missed the measured one by 4 percentage points in the median, but by 19 to 28 in copper, TiN and AuAl₂, and in an earlier test by 38 in VN."}, "notes": ["The spectrum is that of independent particles, without local fields or spin–orbit coupling. The free electrons' damping isn't calculated, but taken as 0.1 eV. The transitions between bands are smeared by 0.1 eV, and their lifetimes, which would smooth peaks and dips, are left out.", "A reflectance is a flat surface's at normal incidence, and the colour is that of its mirror reflection in daylight. They and ε are means over polarisations. The film is free-standing and has that mean ε, and the sunlight is AM1.5G. The sphere is far smaller than the wavelength, and a value for a range is a mean over photon energy.", "The lowest plasmon is taken as the first energy at which ε₁ rises through zero with an ε₂ under 2, or under 5 if that zero is sharp. The strongest peak of energy loss can lie far higher. Over 8 eV ε₁ often grazes zero, so the plasmon can be many eV wide, and another zero could have counted. Its energy hasn't been tested against measurement."], "structure": {"cell": {"a": 3.402, "c": 18.396}, "sites": [["Y", "1a", 0, 0, 0], ["Y", "2g", 0, 0, 0.1878], ["Y", "2g", 0, 0, 0.3749], ["Rh", "2h", 0.5, 0.5, 0.0939], ["Rh", "2h", 0.5, 0.5, 0.2831], ["In", "1d", 0.5, 0.5, 0.5]], "relaxed_in": "r²SCAN", "starting_structure": "a calculated one from the Alexandria database"}, "values": {"unscreened_plasma_energy_of_free_electrons_eV": 3.92, "least_unscreened_plasma_energy_over_polarisations_eV": 3.87, "polarisation_of_plasmon_and_onset": "none, as they are those of the mean ε", "lowest_plasmon_eV": 11.46, "interband_onset_eV": null, "reflectance_percent": {"450 nm": 41, "550 nm": 42, "633 nm": 49, "650 nm": 51}, "permittivity_at_633_nm": {"ε1": -2.4, "ε2": 11}, "interband_ε2": {"0.5 eV": 77, "0.75 eV": 38, "1 eV": 29, "1.25 eV": 21, "1.5 eV": 17, "2 eV": 11, "3 eV": 11, "5 eV": 8.7}, "plasmonic_quality_−ε1/ε2_at_633_nm": 0.21, "colour_CIELAB": {"L*": 72, "a*": 5, "b*": 4, "C*": 6}, "sunlight_absorbed_by_an_opaque_piece_percent": 42, "daylight_through_a_10_nm_film_percent": 39, "width_of_hyperbolic_range_eV": 0.0, "absorption_of_a_small_sphere_in_water_um2_per_um3": {"400 to 700 nm": 21, "700 to 1350 nm": 6.8}, "mean_interband_ε2_from_800_to_2500_nm": 32}, "ground_state": {"method": "r²SCAN", "program": "dft", "energy_above_hull_meV_per_atom": 18, "magnetic_order": "none"}, "notes_on_the_results": {"notes": ["The free electrons' plasma energy is 3.92 eV (4.0 across c and 3.9 along c). The mean ε₁ first rises through zero at 2.25 eV, but with an ε₂ of 10 that is too damped to count as a plasmon. The lowest zero that is sharp, or has little loss, is the plasmon at 11.46 eV.", "The mean ε₂ of the transitions between bands is already over 1 at 0.3 eV, the lowest energy that is looked at, so no onset is given. A clear window, in which it stays under 1 just above the plasmon, is looked for only where the plasmon lies under 5 eV.", "The absorption of a small sphere of it in water has no strong, clear peak between 0.5 and 5 eV, but rises to 59 μm² per μm³ by 5 eV. The sphere's plasmon needs ε₁ near −3.5 and a small ε₂.", "From 4.31 eV to 4.58 eV, ε₁ is negative for one polarisation and positive for another. But to count as hyperbolic it has to be larger in size than ε₂ in both, and no such range is 0.05 eV wide. Within that stretch it comes nearest at 4.42 eV, where ε is −1.3 + 12i across c and 1.4 + 12i along c."]}, "run_times": {"this_property": ["r²SCAN single point with independent-particle optics (10 atoms, 324 k-points, 162-point k-mesh for the optics, 176 bands, k·p interpolation between the k-points): 2.7 min on 4 vCPUs (AMD EPYC)."]}}